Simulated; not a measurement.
{"formula": "ScMgGaSn", "space_group": "Pmmm", "property": "orbital make-up of the electronic states", "method": {"name": "r²SCAN, with Löwdin's projections of the states", "program": "our DFT code", "known_error": "In our tests on 61 crystals, our DFT code and VASP agreed within 0.05 eV on a centre and 1 point on a share nine times in ten, but another choice of orbitals often changes a share by 10 to 60% of itself, and typically moves a centre by 0.1 eV, or by 0.3 for an early metal's d and 0.7 for a metal's p."}, "notes": ["Our DFT code projects the states on free atoms' orbitals, made orthogonal by Löwdin's method, and our own script averages over energy, so counts and shares are approximate.", "A shell's centre is the mean energy of the middle 80% of its filled states, over all its element's atoms, and its marks are the means around their 10% and 90% points. Its count includes its share of the bonds, so a formally empty shell has one too.", "Energies are from the Fermi level, and states are counted down to −17 eV. A shell may have gaps between its marks, so its centre is a mean and needn't be a level. Weight in a distant band can pull a mark far out, and the centre too.", "Densities of states are of both spins, and are converged to about 5%, except beside narrow peaks and in dips. Those at the Fermi level are averaged over about 0.1 eV, so beside a steep edge they take in its tail.", "The rest of the states lies in shells that aren't named, such as most elements' outer s, or in no orbital, as between the atoms. Most metals' empty p shells aren't projected on, so their neighbours' counts and shares take in part of that weight.", "The d shell of Sc is wide enough to take in part of the neighbours' states, so its weight in the filled states and at the Fermi level can be too high.", "These states are calculated without spin–orbit coupling, which would split Sn 5p."], "values": {"filled_shells": {"Sc 3d": {"electrons_per_atom": 2.1, "centre_eV": -1.94, "lower_mark_eV": -5.6, "upper_mark_eV": -0.3}, "Ga 4s": {"electrons_per_atom": 1.4, "centre_eV": -6.27, "lower_mark_eV": -9.3, "upper_mark_eV": -2.0}, "Ga 4p": {"electrons_per_atom": 2.5, "centre_eV": -3.08, "lower_mark_eV": -7.7, "upper_mark_eV": -0.8}, "Sn 5s": {"electrons_per_atom": 1.4, "centre_eV": -7.87, "lower_mark_eV": -9.8, "upper_mark_eV": -3.5}, "Sn 5p": {"electrons_per_atom": 3.2, "centre_eV": -3.25, "lower_mark_eV": -6.7, "upper_mark_eV": -1.1}}, "states_at_the_fermi_level_per_eV_per_atom": 0.4, "mean_states_per_eV_per_atom_in_ranges_from_the_fermi_level": {"−1.5 to 0 eV": 0.38, "−0.3 to 0 eV": 0.43, "0 to 0.3 eV": 0.4, "0 to 1.5 eV": 0.55}, "shares_at_the_fermi_level_percent": {"Sc 3d": 43, "Ga 4p": 17, "Sn 5p": 16, "Ga 4s": 6, "Sn 5s": 3, "the rest": 14}, "states_at_the_fermi_level_per_eV_per_atom_of_its_element": {"Sc 3d": 0.69, "Ga 4s": 0.1, "Ga 4p": 0.27, "Sn 5s": 0.053, "Sn 5p": 0.26}}, "structure": {"cell": {"a": 4.171, "b": 4.385, "c": 4.43}, "sites": [["Sc", "1a", 0, 0, 0], ["Mg", "1g", 0, 0.5, 0.5], ["Ga", "1f", 0.5, 0.5, 0], ["Sn", "1d", 0.5, 0, 0.5]], "relaxed_in": "r²SCAN", "starting_structure": "a calculated one from the Alexandria database"}, "ground_state": {"method": "r²SCAN", "program": "our DFT code", "energy_above_hull_meV_per_atom": 72, "magnetic_order": "none"}, "notes_on_the_results": {"notes": ["Within 1.5 eV of the Fermi level the density of states, per eV and atom and averaged over about 0.1 eV, is highest (0.90) at the upper end of that range. Within 1.5 eV of the Fermi level it is lowest (0.28) at −0.75 eV."]}, "run_times": {"this_property": ["Our DFT code, r²SCAN single point with density of states (4 atoms, 576 k-points, 3,600-point k-mesh for the density of states): 33 s on 4 vCPUs (AMD EPYC)."]}}